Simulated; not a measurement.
{"formula": "CsAgMnTe3", "space_group": "P2_1/m", "property": "magnetic ground state among collinear orders", "method": {"name": "r²SCAN+rVV10", "program": "dft", "known_error": "On metals of V to Ni other than oxides and halides in our tests, it told rightly whether a magnet has a net moment or is an antiferromagnet in 82 of 96, made strong magnets' net moments 14% too large on average, and gave moments to 13 of 22 that have no magnetic order. Its competing phases and elements may have used any of our builds. Put on one zero, their energies agreed within 0.13 meV per atom in nine of ten, but about one magnetic run in fifty ended in another state."}, "notes": ["The moments are spins alone, and a site's is that within a sphere whose radius is about 0.4 of its atom's shortest bond.", "A label such as Te1 counts that element's sites, in the structure's order.", "The values with spin–orbit coupling rest on a further run, with no atom moved and the spins started along c. All the others leave it out.", "The polarisation is averaged over about 0.1 eV.", "Moments that are too large can reverse the polarisation's sign, as they do in iron.", "In our tests, without rVV10, r²SCAN made most magnetic metals' net moments too large, a few by over half. A weak moment can be several times too large, and even a large one may not be real."], "caution": "Some of these results are doubtful; see the notes after them.", "structure": {"cell": {"a": 9.233, "b": 4.149, "c": 10.759, "beta": 113.03}, "sites": [["Cs", "2e", 0.248, 0.25, 0.283], ["Ag", "2e", 0.0605, 0.25, 0.5986], ["Mn", "2e", 0.688, 0.25, 0.1487], ["Te", "2e", 0.1257, 0.25, 0.8772], ["Te", "2e", 0.5202, 0.25, 0.8744], ["Te", "2e", 0.7365, 0.25, 0.4181]], "relaxed_in": "r²SCAN+rVV10", "starting_structure": "a calculated one from the Alexandria database"}, "values": {"magnetic_order": "ferromagnetic", "kind_of_order_is_decided_in_this_method": false, "net_moment_μB_per_formula_unit": 3.14, "magnetisation_T": 0.19, "site_moments_μB": {"Mn": 3.79, "Te1": -0.13, "Te2": -0.27, "Te3": -0.07}, "spin_polarisation_at_fermi_level_percent": 76, "with_spin_orbit": {"sizes_of_spin_moments_μB": {"Mn": 3.8, "Te": {"from": 0.07, "to": 0.26}}, "net_spin_moment_μB_per_formula_unit": 3.19}, "without_it_on_the_same_k_points": {"sizes_of_spin_moments_μB": {"Mn": 3.79, "Te": {"from": 0.07, "to": 0.28}}, "net_spin_moment_μB_per_formula_unit": 3.13}, "list_of_orders": [{"order": "parallel spins", "energy_meV_per_magnetic_atom": 0}, {"order": "spins opposed in none of the Mn–Mn pairs at 4.15 Å, none at 4.23 Å, all at 7.78 Å and none at 7.88 Å", "energy_meV_per_magnetic_atom": 2.5}, {"order": "spins opposed in none of the Mn–Mn pairs at 4.15 Å, none at 4.23 Å, none at 7.78 Å and half at 7.88 Å", "energy_meV_per_magnetic_atom": 7.5}, {"order": "spins opposed in none of the Mn–Mn pairs at 4.15 Å, none at 4.23 Å, none at 7.78 Å and all at 7.88 Å", "energy_meV_per_magnetic_atom": 19.0}, {"order": "spins opposed in all of the Mn–Mn pairs at 4.15 Å, half at 4.23 Å, half at 7.78 Å and half at 7.88 Å", "energy_meV_per_magnetic_atom": 54}]}, "ground_state": {"method": "r²SCAN+rVV10", "program": "dft", "energy_above_hull_meV_per_atom": 92}, "notes_on_the_results": {"notes": ["By their coarse meshes of k-points, the list's energies can be several meV off.", "The magnetic order is undecided, since the lowest states are too close to rank with confidence. One of them has opposed spins and no net moment, and the values are for another.", "This is the lowest state found from ten collinear starts. The list's distances and energies, per Mn, are from rougher runs with fewer k-points, on the structure relaxed from parallel spins. With the full k-points, and relaxed only where that promised a gain, the best other state lies 1.0 meV per Mn higher. The list leaves out further states, from +20 up."]}}